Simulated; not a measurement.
{"formula": "Sc4PTe3", "space_group": "Cmmm", "property": "orbital make-up of the electronic states", "method": {"name": "r²SCAN, with Löwdin's projections of the states", "program": "our DFT code", "known_error": "In our tests on 61 crystals, our DFT code and VASP agreed within 0.05 eV on a centre and 1 point on a share nine times in ten, but another choice of orbitals often changes a share by 10 to 60% of itself, and typically moves a centre by 0.1 eV, or by 0.3 for an early metal's d and 0.7 for a metal's p."}, "notes": ["Our DFT code projects the states on free atoms' orbitals, made orthogonal by Löwdin's method, and our own script averages over energy, so counts and shares are approximate.", "A shell's centre is the mean energy of the middle 80% of its filled states, over all its element's atoms, and its marks are the means around their 10% and 90% points. Its count includes its share of the bonds, so a formally empty shell has one too.", "Energies are from the Fermi level, and states are counted down to −17 eV. A shell may have gaps between its marks, so its centre is a mean and needn't be a level. Weight in a distant band can pull a mark far out, and the centre too.", "Densities of states are of both spins, and are converged to about 5%, except beside narrow peaks and in dips. Those at the Fermi level are averaged over about 0.1 eV, so beside a steep edge they take in its tail.", "The rest of the states lies in shells that aren't named, such as most elements' outer s, or in no orbital, as between the atoms. Most metals' empty p shells aren't projected on, so their neighbours' counts and shares take in part of that weight.", "The d shell of Sc is wide enough to take in part of the neighbours' states, so its weight in the filled states and at the Fermi level can be too high.", "These states are calculated without spin–orbit coupling, which would split Te 5p."], "structure": {"cell": {"a": 8.243, "b": 11.539, "c": 4.006}, "sites": [["Sc", "4g", 0.289, 0, 0], ["Sc", "4j", 0, 0.2767, 0.5], ["P", "2c", 0.5, 0, 0.5], ["Te", "2d", 0, 0, 0.5], ["Te", "4e", 0.25, 0.25, 0]], "relaxed_in": "r²SCAN", "starting_structure": "a calculated one from the Alexandria database"}, "values": {"filled_shells": {"Sc 3d": {"electrons_per_atom": 1.9, "centre_eV": -2.79, "lower_mark_eV": null, "upper_mark_eV": -0.2}, "P 3p": {"electrons_per_atom": 4.1, "centre_eV": -3.7, "lower_mark_eV": -5.3, "upper_mark_eV": -2.9}, "Te 5s": {"electrons_per_atom": 1.7, "centre_eV": -12.49, "lower_mark_eV": -13.2, "upper_mark_eV": -11.2}, "Te 5p": {"electrons_per_atom": 4.7, "centre_eV": -4.13, "lower_mark_eV": -5.7, "upper_mark_eV": -2.5}}, "states_at_the_fermi_level_per_eV_per_atom": 0.49, "mean_states_per_eV_per_atom_in_ranges_from_the_fermi_level": {"−1.5 to 0 eV": 0.25, "−0.3 to 0 eV": 0.45, "0 to 0.3 eV": 0.58, "0 to 1.5 eV": 1.13}, "shares_at_the_fermi_level_percent": {"Sc 3d": 88, "Te 5p": 5, "P 3p": 1, "the rest": 7}, "states_at_the_fermi_level_per_eV_per_atom_of_its_element": {"Sc 3d": 0.86, "P 3p": 0.028, "Te 5s": 0.003, "Te 5p": 0.061}}, "ground_state": {"method": "r²SCAN", "program": "our DFT code", "energy_above_hull_meV_per_atom": 44, "magnetic_order": "none"}, "notes_on_the_results": {"notes": ["Part of Sc 3d lies far down, among the s bands, which pull its lower mark down to −7.5 eV, so that isn't given as a value.", "Within 1.5 eV of the Fermi level the density of states, per eV and atom and averaged over about 0.1 eV, is highest (2.31) at the upper end of that range. Within 1.5 eV of the Fermi level it is lowest (0.033) at −1.35 eV."]}, "run_times": {"this_property": ["Our DFT code, r²SCAN single point with density of states (8 atoms, 324 k-points, 1,600-point k-mesh for the density of states): 21 s on 16 vCPUs (AMD EPYC)."]}}